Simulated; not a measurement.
{"formula": "Gd2S3", "space_group": "Pnma", "property": "lattice thermal conductivity", "of": {"temperature_K": 300}, "method": {"name": "the phonons' Boltzmann equation with three-phonon, four-phonon and isotope scattering but none by spins, and wave-like tunnelling between branches, on forces from r²SCAN", "program": "The DFT code, phono3py 4.13 and FourPhonon 1.3, with our own scripts for the force constants", "known_error": "In our test of r²SCAN near 300 K on 44 crystals that are bonded in three dimensions, it lay typically 13% above single crystals' measured values and 50% above polycrystals', and one in ten was off by a factor of 2. None of those was a metal or a magnet, or held hydrogen."}, "notes": ["The conductivity is a mean over directions, for the perfect lattice as it is at 0 K, whether or not that survives to this temperature.", "The force constants were fitted to the forces in 70 randomly displaced supercells, with Born charges found by perturbation theory with PBEsol, on the crystal as relaxed in that.", "The forces are those of the antiferromagnetic state that was calculated, at 0 K. Heat that the spins carry is left out, and so is their scattering of phonons. That scattering would lower the lattice's part, above all where the spins are disordered. In our test at 300 K, MnF₂, MnO and MnTe, and NiO and Fe₂O₃ with a U, came out at 0.7 to 1.4 times their measured conductivities, but Cr₂O₃ at 3.4 times.", "The strongest bonds set the cubic forces' share, which says little of a loosely held atom.", "The carriers' medians are weighted by the heat that each mode carries, and that of the free path needn't be the product of the other two. These medians follow whichever modes still carry the heat, so more scattering can raise them.", "The carriers' speed along a direction is only its part that way, and the figures that name no direction are of the mean.", "Branches are counted from the lowest at each wavevector.", "The phonons' mesh has 315 wavevectors, and a listed mode's share of the heat is that of all its equivalent wavevectors together. The modes nearest Γ also stand for the longer waves that the mesh misses, so their shares, and those of the lowest frequencies, depend on the mesh.", "Tunnelling between branches is in the conductivity, and is left out of the shares of the heat and of the medians.", "An element's sites are numbered in the order in which the structure lists them.", "The heat capacity and the diffusivity too are the vibrations' alone.", "Wavevectors q are in the reciprocal axes of the conventional cell.", "The remaining notes are on the crystal's structure and ground state.", "r²SCAN can choose the wrong magnetic order, or give one to a crystal that really has none."], "structure": {"cell": {"a": 7.373, "b": 3.939, "c": 15.319}, "sites": [["Gd", "4c", 0.1412, 0.25, 0.2048], ["Gd", "4c", 0.2657, 0.25, 0.9572], ["S", "4c", 0.0107, 0.25, 0.3922], ["S", "4c", 0.1504, 0.25, 0.7813], ["S", "4c", 0.3754, 0.25, 0.5677]], "relaxed_in": "r²SCAN", "starting_structure": "a measured one from the Crystallography Open Database"}, "values": {"conductivity_W_per_m_K": 2.5, "conductivity_by_axis_W_per_m_K": {"a": 2.1, "b": 3.8, "c": 1.7}, "isotopically_pure_conductivity_W_per_m_K": 2.5, "conductivity_in_100_nm_grains_W_per_m_K": 1.9, "conductivity_by_axis_within_one_100_nm_grain_W_per_m_K": {"a": 1.5, "b": 2.9, "c": 1.3}, "frequency_below_which_heat_is_carried_in_100_nm_grains_cm-1": {"50%": 62, "90%": 135}, "percent_of_heat_by_the_lowest_three_branches_in_100_nm_grains": 39, "lattice_thermal_diffusivity_mm2_per_s": 1.4, "isochoric_heat_capacity_MJ_per_m3_K": 1.73, "heat_carriers": {"median_free_path_nm": 23, "median_speed_km_per_s": 2.3, "median_lifetime_ps": 9.0, "percent_of_heat_capacity_that_carries_half_the_heat": 0.98}, "heat_carriers_along_the_best_direction": {"median_speed_km_per_s": 1.7, "median_lifetime_ps": 7.3, "percent_of_heat_capacity_that_carries_half_the_heat": 1.1}, "heat_carriers_along_the_worst_direction": {"median_speed_km_per_s": 1.8, "median_lifetime_ps": 12, "percent_of_heat_capacity_that_carries_half_the_heat": 0.3}, "frequency_below_which_heat_is_carried_cm-1": {"50%": 49, "90%": 125}, "percent_of_heat_by_frequency_cm-1": {"0 to 20": 9, "20 to 40": 28, "40 to 60": 23, "60 to 80": 13, "80 to 100": 10, "100 to 120": 7, "120 to 140": 4, "140 to 160": 1, "160 to 180": 1, "over 180": 5}, "percent_of_heat_by_branch": {"1": 16, "2": 18, "3": 15, "4": 6, "5": 8, "6": 1, "7 to 60": 36}, "modes_that_carry_the_most_heat": [{"branch": 3, "at": "q = (0, 1/15, 0)", "equivalent_wavevectors": 2, "frequency_cm-1": 28, "speed_km_per_s": 4.9, "lifetime_ps": 52, "percent_of_heat": 4.9}, {"branch": 3, "at": "q = (1/7, 1/15, 0)", "equivalent_wavevectors": 4, "frequency_cm-1": 40, "speed_km_per_s": 4.5, "lifetime_ps": 16, "percent_of_heat": 2.6}, {"branch": 5, "at": "q = (1/7, 1/15, 1/3)", "equivalent_wavevectors": 8, "frequency_cm-1": 51, "speed_km_per_s": 4.0, "lifetime_ps": 9.9, "percent_of_heat": 2.5}, {"branch": 5, "at": "q = (1/7, 0, 1/3)", "equivalent_wavevectors": 4, "frequency_cm-1": 44, "speed_km_per_s": 4.1, "lifetime_ps": 16, "percent_of_heat": 2.4}, {"branch": 2, "at": "q = (1/7, 1/15, 1/3)", "equivalent_wavevectors": 8, "frequency_cm-1": 30, "speed_km_per_s": 2.6, "lifetime_ps": 24, "percent_of_heat": 2.4}, {"branch": 3, "at": "q = (1/7, 0, 0)", "equivalent_wavevectors": 2, "frequency_cm-1": 27, "speed_km_per_s": 4.0, "lifetime_ps": 29, "percent_of_heat": 2.2}, {"branch": 5, "at": "q = (0, 1/15, 1/3)", "equivalent_wavevectors": 4, "frequency_cm-1": 43, "speed_km_per_s": 3.6, "lifetime_ps": 15, "percent_of_heat": 1.8}, {"branch": 2, "at": "q = (0, 1/15, 0)", "equivalent_wavevectors": 2, "frequency_cm-1": 15, "speed_km_per_s": 2.7, "lifetime_ps": 59, "percent_of_heat": 1.7}], "heat_capacity_weighted_anharmonic_linewidth_percent_of_frequency": 2.2, "cubic_forces_at_classical_thermal_displacements_percent_of_harmonic": 16, "four_phonon_percent_of_heat_carrying_phonons_scattering": 6, "tunnelling_percent_of_conductivity": 9}, "ground_state": {"method": "r²SCAN", "program": "dft", "energy_above_hull_meV_per_atom": 0, "magnetic_order": "antiferromagnetic"}, "notes_on_the_results": {"notes": ["The conductivity would be 6% higher without four-phonon scattering, and 1% lower in the relaxation-time approximation.", "Our own correction for the longest sound waves, which phono3py's mesh samples poorly, gives 12% of the conductivity.", "The grains' walls are taken to scatter every phonon. The conductivity in grains includes 0.22 W/(m K) of tunnelling, which was calculated again with the walls' scattering added to the modes' widths. The values by axis within one grain include tunnelling.", "Tunnelling isn't calculated again for the mean values without four-phonon scattering and with one isotope of each element, but is held at 0.22 W/(m K).", "By the fitted force constants, the lowest optical mode at Γ is 44 cm⁻¹, moving the atoms mostly along a, with 89% of its kinetic energy on Gd (81% on Gd1) and 11% on S; and the lowest mode of the waves that double the cell, at q = (0, 0, 1/2), is 27 cm⁻¹, moving the atoms mostly along b, with 78% of its kinetic energy on Gd (40% on Gd2 and 38% on Gd1) and 22% on S. Under 40 cm⁻¹ the fit can be off by tens of cm⁻¹, and can hide a weak instability. A mode can be low because its atoms are heavy, so these shares needn't show which atom is held most loosely.", "A separate calculation of its harmonic spectrum, by frozen waves, found no imaginary mode at its own wavevectors.", "The remaining notes are on the crystal's structure and ground state.", "At its size, the gap in r²SCAN is typically 20 to 40% too narrow, by our tests, and can be under half the real one."]}, "run_times": {"this_property": ["Drawing of randomly displaced supercells: 2 s on 4 vCPUs (AMD EPYC).", "r²SCAN single point, 74 runs (spin-polarised): from 22 s (60 atoms, 4 k-points) to 3.4 min (100 atoms, 12 k-points) on 16 vCPUs (AMD EPYC), summing to 81 min.", "PBEsol single point (20 atoms, 24 k-points, spin-polarised): 27 s on 4 vCPUs (AMD EPYC).", "PBEsol single point, 2 runs (20 atoms, 96 k-points, spin-polarised): 21 to 22 s each on 16 vCPUs (AMD EPYC).", "PBEsol relaxation (20 atoms, 40 k-points, spin-polarised, 6 steps): 31 s on 16 vCPUs (AMD EPYC).", "PBEsol single point with band energies, 2 runs (20 atoms, 96 k-points, spin-polarised): 23 s (bands at 8 k-points) and 47 s (bands at 84 k-points) on 16 vCPUs (AMD EPYC).", "PBEsol DFPT permittivity and Born charges with their ground state (20 atoms, 96 k-points, further k-points of its own for the field's response, spin-polarised): 3.7 min on 16 vCPUs (AMD EPYC).", "phono3py and FourPhonon, phonon Boltzmann transport with three-phonon scattering and randomly sampled four-phonon processes, after a fit of force constants to given forces (20 atoms, 315 three-phonon q-points): 3.9 min on 16 vCPUs (AMD EPYC).", "Together these used 24 vCPU-hours."]}}